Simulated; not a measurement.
{"formula": "LaTm3S6", "space_group": "P2_1/m", "property": "relaxed structure and formation energy", "method": {"name": "r²SCAN", "program": "our DFT code", "known_error": "On compounds of trivalent lanthanides with 4f in the core in our tests, it missed measured volumes by 1.5% and five formation enthalpies by 0.1 eV per atom on average. Its competing phases and elements may have used one too. Put on one zero, their energies agreed within 0.13 meV per atom in nine of ten, but about one magnetic run in fifty ended in another state."}, "notes": ["A learned potential took the relaxation's first steps, and DFT finished it. No distortion of lower symmetry was looked for, except any that an order of spins or orbitals brings, so the crystal may be unstable against one.", "The hull is built from a list of measured and predicted phases of these elements, in the same method. Most of those were relaxed by a learned potential and then loosely by DFT, which in a few left the potential's cell as it was.", "A label such as Tm1 counts that element's sites, in the structure's order.", "Our list of phases has no other structure of this formula, so none was compared.", "Tm is calculated as trivalent, with its 4f electrons held in the core, so their moment and levels are left out. Its PAW file is pslibrary's, regenerated with an added f projector that was set by agreement with VASP.", "Holding 4f in the core leaves false steps in formation energy from one lanthanide to the next. The energy above the hull mostly cancels these steps. A frozen 4f shell overstates the lanthanides' contraction. In our r²SCAN tests against measured cells, insulators' volumes were typically 2% too large with Pr or Nd and 1 to 2% too small with Dy to Tm, against 0.5% too large with Y, La or Lu. Tm's empty 4f level may really lie below the conduction band, and narrow the gap.", "The gap in r²SCAN is typically 20 to 30% too narrow, by our tests."], "values": {"formation_energy_eV_per_atom": -2.456, "energy_above_hull_meV_per_atom": 0, "band_gap_eV": 1.36, "gap_is_direct": true, "least_direct_gap_eV": 1.36, "density_g_per_cm3": 5.99, "volume_Å3_per_atom": 23.22, "magnetic_order_without_4f_moments": "none", "dimensions_of_bonding": 3, "is_polar": false, "nearest_neighbours_Å": {"Tm–S": 2.62, "La–S": 2.94}, "neighbours": {"La": "8 S at 2.94 to 3.06 Å", "Tm1 and Tm2": "6 S at 2.62 to 2.76 Å [TmS₆ octahedron, angles 83 to 100°]", "Tm3": "7 S at 2.66 to 2.88 Å", "S1": "2 Tm at 2.88 Å and 3 La (2 at 2.94 and 1 at 2.97 Å)", "S2 and S3": "4 Tm at 2.64 to 2.86 Å", "S4": "3 Tm (2 at 2.74 and 1 at 2.83 Å) and 2 La at 3.06 Å", "S5": "3 Tm (2 at 2.62 and 1 at 2.70 Å) and 1 La at 3.02 Å", "S6": "3 Tm (1 at 2.68 and 2 at 2.76 Å) and 2 La at 3.05 Å"}, "shortest_distances_of_other_pairs_Å": {"La–La": 3.97, "Tm–Tm": 3.97, "La–Tm": 3.98}, "lowest_mixture_of_other_formulas": [{"formula": "Tm2S3", "space_group": "Ia-3", "share_of_atoms": 0.5, "formation_energy_eV_per_atom": -2.407, "structure_is_from": "the Materials Project"}, {"formula": "LaTmS3", "space_group": "Pnma", "share_of_atoms": 0.5, "formation_energy_eV_per_atom": -2.484, "structure_is_from": "the Materials Project"}], "energy_above_that_mixture_meV_per_atom": -11}, "structure": {"cell": {"a": 10.996, "b": 3.967, "c": 11.255, "beta": 108.93}, "sites": [["La", "2e", 0.0519, 0.25, 0.1965], ["Tm", "2e", 0.1614, 0.25, 0.5885], ["Tm", "2e", 0.4464, 0.25, 0.3338], ["Tm", "2e", 0.6783, 0.25, 0.0009], ["S", "2e", 0.1227, 0.25, 0.9635], ["S", "2e", 0.3921, 0.25, 0.5556], ["S", "2e", 0.478, 0.25, 0.1111], ["S", "2e", 0.7276, 0.25, 0.7693], ["S", "2e", 0.8003, 0.25, 0.2514], ["S", "2e", 0.918, 0.25, 0.5902]], "relaxed_in": "r²SCAN", "before_relaxation": {"source": "a calculated one from the Materials Project", "space_group": "P2_1/m", "cell": {"a": 10.995, "b": 3.964, "c": 11.248, "beta": 108.95}, "sites": [["La", "2e", 0.0517, 0.25, 0.1964], ["Tm", "2e", 0.1615, 0.25, 0.5887], ["Tm", "2e", 0.4459, 0.25, 0.3338], ["Tm", "2e", 0.6781, 0.25, 0.0008], ["S", "2e", 0.1226, 0.25, 0.9635], ["S", "2e", 0.3923, 0.25, 0.556], ["S", "2e", 0.478, 0.25, 0.1113], ["S", "2e", 0.728, 0.25, 0.7693], ["S", "2e", 0.8004, 0.25, 0.2513], ["S", "2e", 0.9181, 0.25, 0.5904]]}}, "notes_on_the_results": {"notes": ["The formation energy is relative to double hcp La, hcp Tm (taken without spin, though weak 5d moments would lower it by about 25 meV per atom) and orthorhombic S₈.", "The relaxed crystal is itself among the listed phases, one from the Materials Project, and the Materials Project or the COD lists a sample in its space group.", "No moments survive from a start with parallel spins.", "The band gap is direct, at Γ."]}, "run_times": {"relaxation_and_ground_state": ["The learned potential PET-OMat, first guess at the structure, which DFT may not use (20 atoms): 8 s on 4 vCPUs (Intel Xeon).", "Our DFT code, r²SCAN single point (20 atoms, 24 k-points, spin-polarised): 34 s on 4 vCPUs (AMD EPYC).", "Our DFT code, r²SCAN single point (20 atoms, 90 k-points): 11 s on 16 vCPUs (AMD EPYC).", "Our DFT code, r²SCAN relaxation (20 atoms, 24 k-points, 6 steps): 12 s on 16 vCPUs (AMD EPYC).", "Our DFT code, r²SCAN single point with band energies (20 atoms, 24 k-points, bands at 57 k-points): 14 s on 16 vCPUs (AMD EPYC).", "Our DFT code, r²SCAN single point with band energies (20 atoms, 24 k-points, bands at 5 k-points): 18 s on 4 vCPUs (AMD EPYC).", "Together these used 14 vCPU-minutes."]}}